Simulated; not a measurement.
{"formula": "BaZrO3", "space_group": "Pm-3m", "property": "surface energy and band edges", "of": {"face": "(2 1 0)", "termination": "half a plane of BaO, with ZrO2 at 0.94 Å beneath it as cut"}, "method": {"name": "r²SCAN on a slab, with HSE06 for the band edges that are marked so", "program": "dft", "known_error": "In our tests on ten faces, ionisation energies were on average 0.4 eV off in HSE06 and 0.8 in r²SCAN, and up to 1.1 and 1.7 too low (MgO), and seven faces' affinities 0.3 and 0.4 eV off on average, and up to 0.9 and 1.2; the surface energy is untested."}, "notes": ["The cut leaves half of one plane on each side, and a face that ends in a whole plane can have very different values.", "The cut breaks 25.3 Ba–O (2.97 Å) and 7.6 Zr–O (2.10 Å) bonds per nm², for the two new faces together.", "The slab is bare and stoichiometric. A learned potential (PET-OMat) chose its cut and starting positions, from which r²SCAN relaxed it, with its middle held. A reconstruction may have been missed.", "The remaining notes are on the crystal's structure and ground state.", "The gap in r²SCAN is typically 20 to 30% too narrow, by our tests."], "structure": {"cell": {"a": 4.205}, "sites": [["Ba", "1a", 0, 0, 0], ["Zr", "1b", 0.5, 0.5, 0.5], ["O", "3c", 0, 0.5, 0.5]], "relaxed_in": "r²SCAN", "starting_structure": "a measured one from the Crystallography Open Database", "slab": {"atoms": 90, "thickness_A": 16.9, "surface_cell": {"a": 8.41, "b": 9.4, "gamma": 90.0}}}, "values": {"surface_energy_J_per_m2": 1.45, "ionisation_energy_eV": 4.75, "electron_affinity_eV": 1.02, "ionisation_energy_hse06_eV": 5.39, "electron_affinity_hse06_eV": 0.7, "gap_at_face_eV": 3.73, "tensile_surface_stress_averaged_over_directions_N_per_m": 0.9, "outer_atoms_move_out_from_slab_middle_A": {"Ba": -0.28, "O": -0.23}}, "ground_state": {"method": "r²SCAN", "program": "dft", "energy_above_hull_meV_per_atom": 0, "magnetic_order": "none"}, "notes_on_the_results": {"notes": ["Another cut of this face gives 1.46 J/m², as the mean of its two sides."]}, "run_times": {"this_property": ["The learned potential PET-OMat, first guess at the structure, which DFT may not use (5 atoms): 9 s on 4 vCPUs (AMD EPYC).", "The learned potential PET-OMat, screening and relaxations of candidate slabs, 3 runs (at most 128 atoms): from 34 s (1 face) to 2.7 min (7 faces) on 16 vCPUs (AMD EPYC), summing to 4.4 min.", "r²SCAN single point, 11 runs: from 1 s (5 atoms, 150 k-points) to 2.6 min (50 atoms, 6 k-points, cell with vacuum) on 4 vCPUs, summing to 8.0 min.", "r²SCAN single point, 7 runs (cell with vacuum): from 36 s (50 atoms, 12 k-points) to 2.3 min (90 atoms, 9 k-points) on 16 vCPUs, summing to 7.3 min.", "r²SCAN relaxation in a fixed cell (20 atoms, 16 k-points, cell with vacuum, 5 steps): 92 s on 4 vCPUs (Intel Xeon).", "r²SCAN relaxation in a fixed cell, 7 runs (cell with vacuum): from 53 s (30 atoms, 16 k-points, 5 steps) to 9.1 min (90 atoms, 4 k-points, 9 steps) on 16 vCPUs, summing to 32 min.", "r²SCAN single point with band energies, 4 runs (cell with vacuum): from 49 s (30 atoms, 25 k-points, bands at 23 k-points) to 9.4 min (90 atoms, 9 k-points, bands at 14 k-points) on 16 vCPUs, summing to 15 min.", "r²SCAN single point with band energies (5 atoms, 5×5×5 k-mesh, bands at 1 k-point): 4 s on 4 vCPUs (Intel Xeon).", "HSE06 single point with band energies (5 atoms, 5×5×5 k-mesh, bands at 1 k-point): 7 s on 16 vCPUs (Intel Xeon).", "HSE06 single point, 4 runs (cell with vacuum): from 56 s (20 atoms, 9 k-points) to 71 min (60 atoms, 4 k-points) on 16 vCPUs, summing to 88 min.", "Together these used 40 vCPU-hours.", "These runs were for 4 cuts of its faces together."]}}